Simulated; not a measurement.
{"formula": "Co3Ni12Ga", "space_group": "P4/mmm", "property": "magnetic ground state among collinear orders", "method": {"name": "r²SCAN", "program": "dft", "known_error": "On metals of V to Ni other than oxides and halides in our tests, it told rightly whether a magnet has a net moment or is an antiferromagnet in 82 of 96, made strong magnets' net moments 14% too large on average, and gave moments to 13 of 22 that have no magnetic order. Its competing phases and elements may have used any of our builds. Put on one zero, their energies agreed within 0.13 meV per atom in nine of ten, but about one magnetic run in fifty ended in another state."}, "notes": ["The moments are spins alone, and a site's is that within a sphere whose radius is about 0.4 of its atom's shortest bond.", "A label such as Co1 counts that element's sites, in the structure's order.", "Moments that are too large can reverse the polarisation's sign, as they do in iron.", "r²SCAN puts the magnetic metals Cr, Fe and Co too low in energy beside many of their compounds, so one that has been made can seem unstable, most of all where that element is among its competing phases.", "In our tests r²SCAN made most magnetic metals' net moments too large, a few by over half. A weak moment can be several times too large, and even a large one may not be real."], "caution": "Some of these results are doubtful; see the notes after them.", "structure": {"cell": {"a": 3.492, "c": 14.092}, "sites": [["Co", "1a", 0, 0, 0], ["Co", "2g", 0, 0, 0.2485], ["Ni", "1c", 0.5, 0.5, 0], ["Ni", "1d", 0.5, 0.5, 0.5], ["Ni", "2h", 0.5, 0.5, 0.2486], ["Ni", "4i", 0, 0.5, 0.1241], ["Ni", "4i", 0, 0.5, 0.3716], ["Ga", "1b", 0, 0, 0.5]], "relaxed_in": "r²SCAN", "starting_structure": "a calculated one from the Alexandria database"}, "values": {"magnetic_order": "ferromagnetic", "kind_of_order_is_decided_in_this_method": false, "net_moment_μB_per_formula_unit": 13.72, "magnetisation_T": 0.93, "site_moments_μB": {"Co1": 2.08, "Co2": 2.05, "Ni1": 0.8, "Ni2": 0.47, "Ni3": 0.83, "Ni4": 0.8, "Ni5": 0.63, "Ga": -0.03}, "spin_polarisation_at_fermi_level_percent": -65, "list_of_orders": [{"order": "parallel spins", "energy_meV_per_magnetic_atom": 0}, {"order": "parallel spins with another filling of the orbitals", "energy_meV_per_magnetic_atom": 5.4}, {"order": "spins opposed in none of the Co1–Ni1 pairs at 2.47 Å, none of the Co1–Ni4 pairs at 2.47 Å, none of the Co2–Ni4 pairs at 2.47 Å and all of the Ni3–Ni3 pairs at 7.09 Å", "energy_meV_per_magnetic_atom": 8.3}, {"order": "spins opposed in all of the Co1–Ni1 pairs at 2.47 Å, all of the Co1–Ni4 pairs at 2.47 Å, none of the Co2–Ni4 pairs at 2.47 Å and none of the Ni3–Ni3 pairs at 7.09 Å (0.3 to 0.8 μB on Ni)", "energy_meV_per_magnetic_atom": 35}]}, "ground_state": {"method": "r²SCAN", "program": "dft", "energy_above_hull_meV_per_atom": 21}, "notes_on_the_results": {"notes": ["By their coarse meshes of k-points, the list's energies can be several meV off.", "The polarisation is averaged over about 0.1 eV, and is negative since it favours the minority spin.", "The magnetic order is undecided, since the lowest states are too close to rank with confidence. One of them has a net moment of 14.0 μB per formula unit, and the values are for another.", "This is the lowest state found from 43 collinear starts. The list's distances and energies, per magnetic atom, are from rougher runs with fewer k-points, on the structure relaxed from parallel spins. With the two compared states relaxed and with the full k-points, the best other state lies 8.1 meV per magnetic atom higher. The list leaves out further states, from +41 up. The atoms that count as magnetic here are all of the Co and 11/12 of the Ni."]}}